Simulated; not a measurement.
{"formula": "ScAgBi2", "space_group": "P4/mmm", "property": "orbital make-up of the electronic states", "method": {"name": "r²SCAN, with Löwdin's projections of the states", "program": "our DFT code", "known_error": "In our tests on 61 crystals, our DFT code and VASP agreed within 0.05 eV on a centre and 1 point on a share nine times in ten, but another choice of orbitals often changes a share by 10 to 60% of itself, and typically moves a centre by 0.1 eV, or by 0.3 for an early metal's d and 0.7 for a metal's p."}, "notes": ["Our DFT code projects the states on free atoms' orbitals, made orthogonal by Löwdin's method, and our own script averages over energy, so counts and shares are approximate.", "A shell's centre is the mean energy of the middle 80% of its filled states, over all its element's atoms, and its marks are the means around their 10% and 90% points. Its count includes its share of the bonds, so a formally empty shell has one too.", "Energies are from the Fermi level, and states are counted down to −12 eV, or −17 for Sc 3d, Bi 6s and Bi 6p. A shell may have gaps between its marks, so its centre is a mean and needn't be a level. Weight in a distant band can pull a mark far out, and the centre too.", "Densities of states are of both spins, and are converged to about 5%, except beside narrow peaks and in dips. Those at the Fermi level are averaged over about 0.1 eV, so beside a steep edge they take in its tail.", "The rest of the states lies in shells that aren't named, such as most elements' outer s, or in no orbital, as between the atoms. Most metals' empty p shells aren't projected on, so their neighbours' counts and shares take in part of that weight.", "The d shell of Sc is wide enough to take in part of the neighbours' states, so its weight in the filled states and at the Fermi level can be too high.", "These states are calculated without spin–orbit coupling, which would split Bi 6p."], "structure": {"cell": {"a": 4.926, "c": 4.032}, "sites": [["Sc", "1a", 0, 0, 0], ["Ag", "1c", 0.5, 0.5, 0], ["Bi", "2e", 0, 0.5, 0.5]], "relaxed_in": "r²SCAN", "starting_structure": "a calculated one from the Alexandria database"}, "values": {"filled_shells": {"Sc 3d": {"electrons_per_atom": 1.9, "centre_eV": -1.88, "lower_mark_eV": -6.5, "upper_mark_eV": -0.2}, "Ag 4d": {"electrons_per_atom": 9.8, "centre_eV": -5.05, "lower_mark_eV": -5.5, "upper_mark_eV": -4.1}, "Bi 6s": {"electrons_per_atom": 1.8, "centre_eV": -11.24, "lower_mark_eV": -12.5, "upper_mark_eV": -6.1}, "Bi 6p": {"electrons_per_atom": 3.6, "centre_eV": -3.16, "lower_mark_eV": -6.0, "upper_mark_eV": -0.8}}, "states_at_the_fermi_level_per_eV_per_atom": 0.54, "mean_states_per_eV_per_atom_in_ranges_from_the_fermi_level": {"−1.5 to 0 eV": 0.49, "−0.3 to 0 eV": 0.51, "0 to 0.3 eV": 0.55, "0 to 1.5 eV": 0.79}, "shares_at_the_fermi_level_percent": {"Sc 3d": 44, "Bi 6p": 38, "Bi 6s": 3, "Ag 4d": 2, "the rest": 13}, "states_at_the_fermi_level_per_eV_per_atom_of_its_element": {"Sc 3d": 0.95, "Ag 4d": 0.038, "Bi 6s": 0.031, "Bi 6p": 0.4}}, "ground_state": {"method": "r²SCAN", "program": "our DFT code", "energy_above_hull_meV_per_atom": 188, "magnetic_order": "none"}, "notes_on_the_results": {"notes": ["Within 1.5 eV of the Fermi level the density of states, per eV and atom and averaged over about 0.1 eV, is highest (1.78) at +1.45 eV. Within 1.5 eV of the Fermi level it is lowest (0.41) at −0.40 eV."]}, "run_times": {"this_property": ["Our DFT code, r²SCAN single point with density of states (4 atoms, 441 k-points, 2,704-point k-mesh for the density of states): 28 s on 4 vCPUs (Intel Xeon)."]}}